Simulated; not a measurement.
{"subject": "A step of wet etching: the Si–C bond of SiF₃–CH₂SiH₃, attacked in water by H₂SO₅, as an oxidant, with 3 further water molecules", "context": "The cluster is a free molecule that stands for one site of SiC or SiCO, with no lattice to hold it. The etchant is met in sulfuric acid with H₂O₂. Clusters and etchants are crossed systematically, so this needn't be a workable etch, and one step's rate isn't a film's etch rate.", "cluster_smiles": "F[Si:1](F)(F)[CH2:2][SiH3]", "etchant_smiles": "[OH:3][O:4]S(O)(=O)=O", "numbered_atoms": "1 is the centre, 2 leaves it, and 3 or an atom like it attacks, and parts from 4. Protons on N, O, S and halogens are free to move, so the names are of the starting forms.", "total_charge": 0, "method": {"search": "A learned potential (OrbMol-v2), with a correction for the solvent that we fitted to DFT, searched at random for the complexes, intermediates and saddles, with protons passing directly or by way of the other molecules. It kept only paths on which the named etchant breaks the named bond, though a water may bind the centre too, and which leave the cluster's other bonds whole. So an attack by another of the molecules, on another bond or on a capping group may be faster. Most of that search ran on a quicker network that we taught to copy the potential, which then refined the lowest. All structures are closed shells, so no path by way of radicals, or of the solid's own electrons and holes, was searched.", "structures_and_vibrations": "B3LYP-D4 in PySCF, in a C-PCM continuum of water with SMD's radii (but at least 2 Å for metals), then converged the lowest candidates, followed each saddle downhill to both its ends by relaxations in short steps, and gave the vibrations, by differences of its forces. Its basis is def2-SVP on H to F, and def2-TZVP on heavier atoms without the main groups' f functions, with diffuse functions on N, chalcogens and halogens. Every structure, vibration and energy here is from DFT or beyond. ", "energies": "Final energies are single points by PySCF, in the def2-TZVPD basis with density fitting, in SMD's continuum of water at 25 °C, with SMD18's radii for Br and I and at least 2 Å for each metal. Elements past Kr have def2's scalar-relativistic core potentials, and there is no other relativity, no spin–orbit coupling and no counterpoise correction. The second continuum is C-PCM, with 1.2 times the van der Waals radii (1.32 Å for H, and at least 2.4 Å for metals) and no surface tensions. The values in a vacuum are on the same structures. There most ions with two or more negative charges don't bind their last electrons, which only the basis holds in. CCSD(T) is a composite estimate of its basis limit in a vacuum, with ωB97M-V's solvation energy added: Hartree–Fock in quadruple zeta, MP2's correlation extrapolated from triple and quadruple zeta (both by PySCF), and Psi4's DLPNO-CCSD(T) less its local MP2 in triple zeta, with its normal cut-offs, but for a tight one on pairs and looser ones on triples. The bases are jun-cc-pV(n+d)Z for H, B to F and Al to Cl, cc-pwCVnZ for the d block, and aug-cc-pwCVnZ less its highest diffuse shell for the heavier p block, with core potentials from Cu on. The d block's outer cores and the heavier p block's d shells are correlated, and other cores are frozen. On 14 small reactions of ours, the local approximation was 0.014 eV (0.6% of their mean size) from canonical CCSD(T) on average, and at most 0.04 eV (3%), and bound every complex a little too weakly.", "charges_and_bond_orders": "Charges, Wiberg's bond orders (both in intrinsic atomic orbitals) and frontier levels are ωB97M-V's in SMD. Atoms are numbered by their lines in that point's own structure, and angles are in degrees.", "free_energies": "A free energy adds to each method's energy the zero-point and thermal terms of a rigid rotor and harmonic oscillator, with Grimme's free-rotor entropy for soft modes, at 1 mol/L. Each state is the lowest arrangement that was found for it, with no symmetry number or entropy of conformers, so values are for one bond. Changes of conformer and of hydrogen bonds, the moves of protons away from an intermediate's centre or within the reactants' and products' complexes, and a metal's uptake of water are all taken to be fast.", "barriers_and_rates": "The barrier is the largest rise in free energy along the path, from the separate reactants, their complex, or any intermediate that is reached before that rise's top. B3LYP-D4, with estimated thermal terms, judges which minima off the path are so reached. But where such a minimum seemed deep enough to raise the barrier, and its way in lay within about 30 kJ/mol of that top, ωB97M-V at 25 °C settles it for all methods. Every method's barrier is along the path that is lowest by ωB97M-V, which needn't be its own lowest. Rates are Eyring's, with no tunnelling or recrossing. The continuum is that of pure water at 25 °C at every temperature, which is a rough stand-in for a hot or concentrated bath, and its own entropy is counted in the energy. Bringing molecules together costs a gas's entropy here, so a barrier from the separate reactants probably grows too fast with temperature, by roughly 15 kJ/mol in 100 K, and these rates give no reliable activation energy."}, "known_errors": "These calculations missed their check against measurements, in every method. On 31 measured rates of molecules in water, ωB97M-V's barriers are 13 kJ/mol (17%) off on average, which is over a hundredfold in rate. It orders 49 of 53 clearly different pairs of molecules' rates rightly, but its differences are about as far off as the measured ones are large. Against 19 etch rates of Si, Ge and their compounds, each taken as one site's barrier, it's 27 kJ/mol (30%) off, and orders only 16 of 21 clear pairs rightly, so it doesn't predict selectivities. Its 22 activation energies are 30 kJ/mol (51%) too low on average. No molecule tested an oxidation, fluoride's attack on Si, or any bond of Si or Ge but Si–O, and nothing tested HfO₂, ZrO₂, a low-k film or any III–V compound but AlN. In our oxidations by peroxides, ωB97M-V is on average 14 kJ/mol (about 12% of the barrier) above CCSD(T) at 100 highest saddles whose O–O is over 1.7 Å, by up to 49, but on average level with it at 292 shorter ones. So a barrier with a long O–O is probably too high, and its choice between two mechanisms with unlike O–O lengths is unreliable. The products' complex is the lowest oxidised form that was found, which may lie further steps beyond the last saddle. In our own tests, three new searches in place of the one, with an earlier and less thorough way of following them up, moved 102 barriers by 4 kJ/mol (6%) on average, 13 of them by over 10, and by at most 26. Converging and vibrating the structures again in a triple-zeta basis on every atom moved 21 smaller cases' barriers by 1.2 kJ/mol (1.4%) on average, and by at most 4. The forces leave out the grid's response. Adding it, on a finer grid, moved 34 structures' free energies by 0.3 kJ/mol on average (0.4% of a typical barrier), and by at most 3.", "separate_reactants": {"about": "The zero of every level is the cluster alone at 1 mol/L, and the etchant together with its waters at 1 mol/L, each in the continuum. That leaves out the coming together of HSO₅⁻ and H₃O⁺ from a dilute bath, whose free energy is +20 kJ/mol by ωB97M-V at 1 mol/L, from three waters round each.", "cluster": {"centre": "Si2", "centre's_charge": 2.04, "centre's_neighbours": [{"atoms": "Si2–C5", "group": "CH₂(Si), which leaves", "length_ang": 1.812, "bond_order": 0.83, "charge": -1.17}, {"atoms": "Si2–F1", "group": "F", "length_ang": 1.598, "bond_order": 0.65, "charge": -0.57, "hydrogen_bonds_accepted": 0, "angle_from_the_leaving_atom": 113}, {"atoms": "Si2–F3", "group": "F", "length_ang": 1.598, "bond_order": 0.65, "charge": -0.57, "hydrogen_bonds_accepted": 0, "angle_from_the_leaving_atom": 113}, {"atoms": "Si2–F4", "group": "F", "length_ang": 1.598, "bond_order": 0.66, "charge": -0.57, "hydrogen_bonds_accepted": 0, "angle_from_the_leaving_atom": 114}], "highest_filled_eV": -11.621, "lowest_empty_eV": 0.844}, "etchant_with_its_waters": {"molecules": "HSO₅⁻ + H₃O⁺ + 2 H₂O", "highest_filled_eV": -10.793}}, "mechanism": "oxidation in several steps", "lowest_path_found": [{"point": "the reactants' complex", "molecules": "Si₂CH₅F₃ + HSO₅⁻ + H₃O⁺ + 2 H₂O", "free_energy_at_25_C_kJ_per_mol": {"ωB97M-V": 25.7, "PBE0-D3(BJ)": 27.3, "r²SCAN-D4": 25.2, "LC-ωPBE-D3(BJ)": 25.6, "ωB97M-V in C-PCM": 27.5}, "energy_without_thermal_terms_by_ωB97M-V_kJ_per_mol": -20.7, "centre": "Si2", "centre's_charge": 2.01, "centre's_neighbours": [{"atoms": "Si2–C5", "group": "CH₂(Si), which leaves", "length_ang": 1.812, "bond_order": 0.84, "charge": -1.16}, {"atoms": "Si2–F1", "group": "F", "length_ang": 1.595, "bond_order": 0.67, "charge": -0.56, "hydrogen_bonds_accepted": 0, "angle_from_the_leaving_atom": 115}, {"atoms": "Si2–F3", "group": "F", "length_ang": 1.606, "bond_order": 0.63, "charge": -0.56, "hydrogen_bonds_accepted": 1, "angle_from_the_leaving_atom": 115}, {"atoms": "Si2–F4", "group": "F", "length_ang": 1.601, "bond_order": 0.65, "charge": -0.57, "hydrogen_bonds_accepted": 0, "angle_from_the_leaving_atom": 111}], "imaginary_modes_counted_as_real_per_cm": ["13i"]}, {"point": "saddle 1", "what": "Between the two ends of its descents, Si2–O7 forms and H26 moves from O7 to O14.", "unstable_mode_per_cm": "238i", "that_mode_mostly_changes": ["O7–H26", "O14–H26"], "free_energy_at_25_C_kJ_per_mol": {"ωB97M-V": 61.0, "PBE0-D3(BJ)": 60.8, "r²SCAN-D4": 52.7, "LC-ωPBE-D3(BJ)": 58.1, "ωB97M-V in C-PCM": 75.4}, "energy_without_thermal_terms_by_ωB97M-V_kJ_per_mol": 10.7, "note": "By ωB97M-V, with the thermal terms, it lies under a neighbouring minimum, and so is no barrier from that side.", "centre": "Si2", "centre's_charge": 1.93, "centre's_neighbours": [{"atoms": "Si2–C5", "group": "CH₂(Si), which leaves", "length_ang": 1.846, "bond_order": 0.79, "charge": -1.13}, {"atoms": "Si2–F1", "group": "F", "length_ang": 1.673, "bond_order": 0.55, "charge": -0.63, "hydrogen_bonds_accepted": 0, "angle_from_the_leaving_atom": 97}, {"atoms": "Si2–F3", "group": "F", "length_ang": 1.636, "bond_order": 0.59, "charge": -0.59, "hydrogen_bonds_accepted": 0, "angle_from_the_leaving_atom": 122}, {"atoms": "Si2–F4", "group": "F", "length_ang": 1.628, "bond_order": 0.62, "charge": -0.59, "hydrogen_bonds_accepted": 0, "angle_from_the_leaving_atom": 121}, {"atoms": "Si2–O7", "group": "O(O)", "length_ang": 1.955, "bond_order": 0.36, "charge": -0.44, "hydrogen_bonds_accepted": 1, "angle_from_the_leaving_atom": 92}], "other_changing_bonds": [{"atoms": "O7–H26", "length_ang": 1.262, "bond_order": 0.37}, {"atoms": "O14–H26", "length_ang": 1.158, "bond_order": 0.46}]}, {"point": "intermediate 1", "what": "an adduct", "molecules": "Si₂CH₅SO₅F₃²⁻ + 2 H₃O⁺ + H₂O", "free_energy_at_25_C_kJ_per_mol": {"ωB97M-V": 65.9, "PBE0-D3(BJ)": 66.2, "r²SCAN-D4": 58.7, "LC-ωPBE-D3(BJ)": 63.3, "ωB97M-V in C-PCM": 83.2}, "energy_without_thermal_terms_by_ωB97M-V_kJ_per_mol": 11.1, "centre": "Si2", "centre's_charge": 1.93, "centre's_neighbours": [{"atoms": "Si2–C5", "group": "CH₂(Si), which leaves", "length_ang": 1.85, "bond_order": 0.78, "charge": -1.13}, {"atoms": "Si2–F1", "group": "F", "length_ang": 1.681, "bond_order": 0.54, "charge": -0.64, "hydrogen_bonds_accepted": 0, "angle_from_the_leaving_atom": 96}, {"atoms": "Si2–F3", "group": "F", "length_ang": 1.641, "bond_order": 0.59, "charge": -0.59, "hydrogen_bonds_accepted": 0, "angle_from_the_leaving_atom": 121}, {"atoms": "Si2–F4", "group": "F", "length_ang": 1.633, "bond_order": 0.62, "charge": -0.59, "hydrogen_bonds_accepted": 0, "angle_from_the_leaving_atom": 121}, {"atoms": "Si2–O7", "group": "O(O)", "length_ang": 1.91, "bond_order": 0.4, "charge": -0.47, "hydrogen_bonds_accepted": 1, "angle_from_the_leaving_atom": 93}]}, {"point": "saddle 2", "what": "Between the two ends of its descents, C5–O7 forms, Si2–C5 breaks, O7–O8 breaks and H22 moves from O14 to O10.", "unstable_mode_per_cm": "520i", "that_mode_mostly_changes": ["O7–O8", "C5–O7"], "free_energy_at_25_C_kJ_per_mol": {"ωB97M-V": 148.5, "PBE0-D3(BJ)": 125.6, "r²SCAN-D4": 86.3, "LC-ωPBE-D3(BJ)": 167.2, "ωB97M-V in C-PCM": 167.6}, "energy_without_thermal_terms_by_ωB97M-V_kJ_per_mol": 89.0, "centre": "Si2", "centre's_charge": 1.98, "centre's_neighbours": [{"atoms": "Si2–C5", "group": "CH₂(Si), which leaves", "length_ang": 2.034, "bond_order": 0.48, "charge": -0.99}, {"atoms": "Si2–F1", "group": "F", "length_ang": 1.672, "bond_order": 0.55, "charge": -0.58, "hydrogen_bonds_accepted": 1, "angle_from_the_leaving_atom": 170}, {"atoms": "Si2–F3", "group": "F", "length_ang": 1.626, "bond_order": 0.6, "charge": -0.59, "hydrogen_bonds_accepted": 0, "angle_from_the_leaving_atom": 93}, {"atoms": "Si2–F4", "group": "F", "length_ang": 1.628, "bond_order": 0.6, "charge": -0.59, "hydrogen_bonds_accepted": 0, "angle_from_the_leaving_atom": 93}, {"atoms": "Si2–O7", "group": "O(O)", "length_ang": 1.659, "bond_order": 0.68, "charge": -0.53, "hydrogen_bonds_accepted": 0, "angle_from_the_leaving_atom": 73}], "other_changing_bonds": [{"atoms": "C5–O7", "length_ang": 2.218, "bond_order": 0.27}, {"atoms": "O7–O8", "length_ang": 1.745, "bond_order": 0.6}, {"atoms": "O10–H22", "length_ang": 1.514, "bond_order": 0.2}, {"atoms": "O14–H22", "length_ang": 1.036, "bond_order": 0.62}]}, {"point": "the products' complex", "molecules": "Si₂CH₁₀O₃F₃⁺ + HSO₄⁻ + H₂O", "free_energy_at_25_C_kJ_per_mol": {"ωB97M-V": -290.7, "PBE0-D3(BJ)": -275.1, "r²SCAN-D4": -277.8, "LC-ωPBE-D3(BJ)": -294.6, "ωB97M-V in C-PCM": -285.8}, "energy_without_thermal_terms_by_ωB97M-V_kJ_per_mol": -364.2, "centre": "Si2", "centre's_charge": 1.99, "centre's_neighbours": [{"atoms": "Si2–C5", "group": "CH₂(O)(Si), which leaves", "length_ang": 2.977, "bond_order": 0, "charge": -0.44}, {"atoms": "Si2–F1", "group": "F", "length_ang": 1.655, "bond_order": 0.56, "charge": -0.62, "hydrogen_bonds_accepted": 0}, {"atoms": "Si2–F3", "group": "F", "length_ang": 1.649, "bond_order": 0.56, "charge": -0.62, "hydrogen_bonds_accepted": 0}, {"atoms": "Si2–F4", "group": "F", "length_ang": 1.655, "bond_order": 0.56, "charge": -0.62, "hydrogen_bonds_accepted": 0}, {"atoms": "Si2–O7", "group": "OH(C)", "length_ang": 1.836, "bond_order": 0.43, "charge": -0.56, "hydrogen_bonds_accepted": 0}, {"atoms": "Si2–O13", "group": "OH₂", "length_ang": 1.859, "bond_order": 0.42, "charge": -0.69, "hydrogen_bonds_accepted": 0}, {"atoms": "Si2–O15", "group": "OH₂", "length_ang": 1.844, "bond_order": 0.43, "charge": -0.69, "hydrogen_bonds_accepted": 0}]}], "barrier": {"at_25_C_kJ_per_mol": {"ωB97M-V": 148.5, "PBE0-D3(BJ)": 125.6, "r²SCAN-D4": 86.3, "LC-ωPBE-D3(BJ)": 167.2, "ωB97M-V in C-PCM": 167.6}, "range_over_the_methods_kJ_per_mol": 81.3, "that_range_as_percent_of_ωB97M-V's_barrier": 55, "by_ωB97M-V_it_runs": "from the separate reactants to saddle 2", "its_parts_by_ωB97M-V_kJ_per_mol": {"energy_in_a_vacuum": 144.4, "the_continuum": -55.4, "zero_point_energy": 2.2, "thermal_enthalpy": -2.2, "minus_T_times_entropy": 59.4}, "the_same_rise_by_the_structures'_B3LYP-D4_kJ_per_mol": 116.9}, "rates": [{"celsius": 25, "barrier_by_ωB97M-V_kJ_per_mol": 148.5, "log10_of_the_rate_per_second_with_1_mol_per_L_of_etchant_with_its_parts_together": {"ωB97M-V": -13.2, "PBE0-D3(BJ)": -9.2, "r²SCAN-D4": -2.3, "LC-ωPBE-D3(BJ)": -16.5, "ωB97M-V in C-PCM": -16.6}}, {"celsius": 80, "barrier_by_ωB97M-V_kJ_per_mol": 159.8, "log10_of_the_rate_per_second_with_1_mol_per_L_of_etchant_with_its_parts_together": {"ωB97M-V": -10.8, "PBE0-D3(BJ)": -7.4, "r²SCAN-D4": -1.6, "LC-ωPBE-D3(BJ)": -13.5, "ωB97M-V in C-PCM": -13.6}}, {"celsius": 130, "barrier_by_ωB97M-V_kJ_per_mol": 170.0, "log10_of_the_rate_per_second_with_1_mol_per_L_of_etchant_with_its_parts_together": {"ωB97M-V": -9.1, "PBE0-D3(BJ)": -6.1, "r²SCAN-D4": -1.0, "LC-ωPBE-D3(BJ)": -11.5, "ωB97M-V in C-PCM": -11.6}}], "net_reaction": {"about": "That bond's reaction with the neutral reagent, between separate molecules in the continuum with no explicit water, each at 1 mol/L but for water, which is pure. The path's own products may differ from these, as by taking up water. Against eight measured equilibria, ωB97M-V's net reactions are 28 kJ/mol (109%) too favourable for the four in which HF replaces a borate's OH, and 6 (47%) off on average for the rest.", "smiles": "F[Si](F)(F)C[SiH3] + O=S(=O)(O)OO >> F[Si](F)(F)OC[SiH3] + O=S(=O)(O)O", "free_energy_at_25_C_kJ_per_mol": {"ωB97M-V": -312.5, "PBE0-D3(BJ)": -305.0, "r²SCAN-D4": -301.5, "LC-ωPBE-D3(BJ)": -312.7, "CCSD(T)": -320.5, "ωB97M-V in C-PCM": -314.4}, "energy_without_thermal_terms_by_ωB97M-V_kJ_per_mol": -316.9}, "other_saddles_or_held_points": {"about": "These are the structures' own B3LYP-D4 energies, with no thermal terms, above the reactants' complex. None is on the paths above.", "list": [{"between": ["an adduct", "an adduct"], "is_a_saddle": true, "energy_kJ_per_mol": 88.9, "changing_bonds_ang": ["Si–O 1.99", "O–H 1.30", "O–H 1.05", "O–H 1.48", "O–H 1.13"]}, {"between": ["the reactants' complex", "an adduct"], "is_a_saddle": true, "energy_kJ_per_mol": 96.3, "changing_bonds_ang": ["Si–O 2.02", "Si–O 2.07", "O–H 1.22", "O–H 1.20"]}, {"between": ["the reactants' complex", "the products' complex"], "is_a_saddle": true, "energy_kJ_per_mol": 104.2, "changing_bonds_ang": ["Si–C 2.04", "C–O 2.26", "O–O 1.73", "O–H 1.50", "O–H 1.04"]}, {"between": ["the products' complex", "an adduct"], "is_a_saddle": true, "energy_kJ_per_mol": 106.2, "changing_bonds_ang": ["Si–C 2.00", "Si–O 1.77", "Si–O 2.03", "C–O 2.27", "O–O 1.68"]}]}, "starts_in_the_search": 8387, "doubts": ["Some of these results are doubtful; see the notes after them."], "series": ["Si–CH₂SiH₃, with OH or F on the centre, in which what changes is the number of F groups on the centre", "SiF₃ bound to a bridging C, in which what changes is the group that leaves", "SiF–CH₂SiH₃, with F or CH₂SiH₃ on the centre, in which what changes is the number of CH₂SiH₃ groups on the centre", "SiF₃ bound to SiH₃ through a bridge, in which what changes is the bridge", "SiF₃–CH₂SiH₃ with each etchant"], "structures_ang": {"the separate cluster": ["F 0.192 -0.428 2.384", "Si 0.651 -1.024 0.973", "F -0.305 -2.278 0.713", "F 2.100 -1.648 1.229", "C 0.609 0.200 -0.362", "Si -1.062 0.958 -0.806", "H 1.299 1.018 -0.084", "H 1.024 -0.279 -1.268", "H -1.998 -0.102 -1.254", "H -1.639 1.645 0.375", "H -0.871 1.939 -1.900"], "the reactants' complex": ["F 1.625 -0.231 1.959", "Si 0.662 1.039 1.902", "F -0.777 0.483 1.453", "F 0.439 1.441 3.436", "C 1.277 2.441 0.933", "Si 0.062 3.819 0.498", "O -1.961 -0.475 -1.003", "O -1.337 0.671 -1.603", "S 0.186 0.270 -2.146", "O 0.604 1.554 -2.649", "O 0.903 -0.183 -0.954", "O -0.001 -0.778 -3.133", "O 0.689 -2.670 -0.086", "O -0.338 -3.476 -2.279", "O -0.953 -2.670 1.880", "H 1.709 2.051 -0.002", "H 2.103 2.891 1.513", "H -1.084 3.284 -0.270", "H -0.445 4.453 1.741", "H 0.769 4.837 -0.316", "H 0.240 -3.108 -0.906", "H 0.026 -2.670 0.701", "H 0.826 -1.715 -0.361", "H -1.746 -0.345 -0.057", "H -0.326 -2.596 -2.715", "H -1.276 -3.717 -2.217", "H -0.486 -2.793 2.723", "H -1.388 -1.805 1.959"], "saddle 1": ["F 0.624 3.515 -1.497", "Si -0.013 2.208 -0.668", "F 1.456 1.813 -0.064", "F -0.943 3.162 0.268", "C -0.721 1.335 -2.132", "Si 0.527 0.390 -3.163", "O -0.509 0.751 0.538", "O -1.936 0.585 0.616", "S -2.299 -1.037 0.718", "O -3.727 -0.977 0.528", "O -1.831 -1.470 2.015", "O -1.564 -1.667 -0.388", "O 0.903 -2.257 -0.035", "O 0.421 0.613 2.765", "O 1.542 -1.785 2.414", "H -1.168 2.091 -2.799", "H -1.512 0.630 -1.840", "H -0.156 -0.338 -4.262", "H 1.532 1.308 -3.757", "H 1.263 -0.607 -2.342", "H 1.081 1.313 2.909", "H 1.175 -2.072 0.940", "H 1.425 -1.668 -0.613", "H -0.088 -2.013 -0.166", "H 0.911 -0.260 2.741", "H -0.045 0.733 1.712", "H 2.502 -1.840 2.563", "H 1.149 -2.456 3.001"], "intermediate 1": ["F 0.591 3.509 -1.491", "Si -0.050 2.197 -0.656", "F 1.429 1.834 -0.046", "F -1.004 3.174 0.240", "C -0.722 1.324 -2.142", "Si 0.555 0.389 -3.145", "O -0.530 0.784 0.536", "O -1.959 0.607 0.594", "S -2.310 -1.009 0.717", "O -3.740 -0.964 0.532", "O -1.835 -1.427 2.017", "O -1.578 -1.653 -0.384", "O 0.872 -2.278 -0.045", "O 0.451 0.584 2.776", "O 1.557 -1.772 2.399", "H -1.161 2.075 -2.820", "H -1.513 0.611 -1.867", "H -0.095 -0.358 -4.251", "H 1.559 1.315 -3.729", "H 1.291 -0.593 -2.306", "H 1.117 1.280 2.921", "H 1.162 -2.079 0.918", "H 1.397 -1.712 -0.643", "H -0.120 -2.018 -0.166", "H 0.936 -0.300 2.720", "H -0.009 0.733 1.799", "H 2.521 -1.808 2.528", "H 1.188 -2.445 2.997"], "saddle 2": ["F -0.108 1.343 -1.946", "Si -1.008 1.835 -0.625", "F -1.942 2.805 -1.536", "F 0.236 2.671 0.010", "C -2.173 2.075 1.025", "Si -1.729 1.212 2.615", "O -1.426 0.317 -0.101", "O -0.825 -1.038 -1.023", "S -0.738 -2.267 -0.068", "O -0.045 -3.255 -0.929", "O -2.056 -2.702 0.338", "O 0.096 -1.887 1.092", "O 2.219 0.030 -1.584", "O 1.985 -2.444 -2.239", "O 1.986 -0.233 0.965", "H -1.957 3.158 1.093", "H -3.227 1.938 0.751", "H -0.256 1.045 2.734", "H -2.372 -0.121 2.707", "H -2.178 2.009 3.792", "H 2.986 0.506 -1.945", "H 1.174 -2.794 -1.698", "H 1.415 0.535 -1.848", "H 2.150 -0.051 -0.029", "H 2.779 -2.929 -1.945", "H 2.119 -1.448 -2.015", "H 1.196 -0.910 1.022", "H 1.699 0.599 1.387"], "the products' complex": ["F -2.285 1.243 -2.414", "Si -1.576 0.780 -0.992", "F -2.007 2.152 -0.185", "F -2.864 -0.117 -0.468", "C -0.057 1.096 1.548", "Si -1.188 1.037 3.068", "O -0.570 0.270 0.456", "O 2.286 0.605 -0.997", "S 2.633 -0.731 -1.511", "O 1.525 -1.278 -2.313", "O 3.920 -0.792 -2.159", "O 2.785 -1.678 -0.249", "O -0.957 -0.775 -1.800", "O 0.375 -2.105 0.813", "O -0.020 1.569 -1.587", "H 0.056 2.117 1.165", "H 0.948 0.715 1.783", "H -0.552 1.848 4.137", "H -1.323 -0.370 3.519", "H -2.528 1.582 2.750", "H 1.896 -1.854 0.186", "H -1.417 -1.605 -1.588", "H 0.016 -0.973 -2.004", "H -0.286 -0.695 0.568", "H 0.388 -2.344 1.756", "H -0.093 -2.829 0.362", "H -0.011 1.914 -2.497", "H 0.906 1.220 -1.346"]}, "notes_on_the_results": {"doubts": ["The structures' own method gives a barrier 32 kJ/mol lower, so ωB97M-V's own saddle may lie elsewhere."]}, "run_times": ["search by a learned potential (OrbMol-v2) plus a model of solvation (28 atoms): 758 s on 32 vCPUs (AMD EPYC).", "convergence of saddles, with the descents to their ends, by B3LYP-D4 in C-PCM water, in PySCF, 5 runs (28 atoms): 1,001 to 1,708 s each on 16 vCPUs (AMD EPYC, Intel Xeon).", "relaxation of the lowest candidates by B3LYP-D4 in C-PCM water, in PySCF, 4 runs (28 atoms): 156 to 974 s each on 16 vCPUs (AMD EPYC, Intel Xeon).", "vibrations by B3LYP-D4 in C-PCM water, in PySCF, 5 runs (28 atoms): 619 to 1,088 s each on 32 vCPUs (AMD EPYC).", "def2-TZVPD single points in PySCF, in four functionals in SMD water, and in ωB97M-V also in C-PCM and a vacuum, 7 runs (28 atoms): 764 to 1,532 s each on 8 vCPUs (AMD EPYC, Intel Xeon).", "search by a learned potential (OrbMol-v2) plus a model of solvation, 3 runs (11 to 17 atoms): 21 to 750 s each on 16 vCPUs (AMD EPYC, Intel Xeon).", "relaxation of the lowest candidates by B3LYP-D4 in C-PCM water, in PySCF, 4 runs (7 to 12 atoms): 25 to 149 s each on 4 vCPUs (AMD EPYC).", "vibrations by B3LYP-D4 in C-PCM water, in PySCF, 4 runs (7 to 12 atoms): 86 to 225 s each on 4 vCPUs (AMD EPYC).", "relaxation of the lowest candidates by B3LYP-D4 in C-PCM water, in PySCF (17 atoms): 199 s on 8 vCPUs (AMD EPYC).", "vibrations by B3LYP-D4 in C-PCM water, in PySCF (17 atoms): 281 s on 16 vCPUs (AMD EPYC).", "search by a learned potential (OrbMol-v2) plus a model of solvation, 2 runs (7 to 8 atoms): 141 to 193 s each on 4 vCPUs (AMD EPYC).", "def2-TZVPD single points in PySCF, in four functionals in SMD water, and in ωB97M-V also in C-PCM and a vacuum, 5 runs (7 to 17 atoms): 83 to 347 s each on 4 vCPUs (AMD EPYC, Intel Xeon)."]}